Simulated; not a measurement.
{"formula": "NaNO2", "space_group": "Imm2", "property": "relaxed structure and ground state", "method": {"name": "rev-vdW-DF2", "program": "VASP 6.6.1", "in_general": "The crystal is relaxed with density functional theory in VASP, a plane-wave PAW code, using rev-vdW-DF2, a nonlocal van der Waals functional, with spin. DFT starts from a learned potential's guess (PET-MAD or PET-OMat) where that lies near the starting structure, and from the starting structure too where the guess goes far. A few collinear magnetic orders are tried wherever a moment survives, and the relaxation keeps the starting symmetry unless such an order lowers it. All this is at 0 K, for perfectly ordered crystals, without zero-point energy, spin–orbit coupling or a Hubbard U. VASP gives the energies, forces and stresses, and our own optimiser moves the atoms and the cell, with the stress corrected for the finite cutoff."}, "structure": {"cell": {"a": 3.523, "b": 5.434, "c": 5.547}, "sites": [["Na", "2a", 0, 0, 0], ["N", "2a", 0, 0, 0.4625], ["O", "4d", 0, 0.196, 0.5864]], "relaxed_in": "rev-vdW-DF2", "starting_structure": "a measured one from the Crystallography Open Database", "before_relaxation": {"space_group": "Imm2", "cell": {"a": 3.502, "b": 5.379, "c": 5.521}, "sites": [["Na", "2a", 0, 0, 0], ["N", "2a", 0, 0, 0.4656], ["O", "4d", 0, 0.1965, 0.5883]]}}, "values": {"volume_Å3_per_atom": 13.28, "density_g_per_cm3": 2.16, "formation_energy_eV_per_atom": -0.975, "band_gap_eV": 2.43, "least_direct_gap_eV": 2.6, "magnetic_order": "none"}, "measured": ["Measured at 30 K: a = 3.502 Å, b = 5.379 Å and c = 5.521 Å (Gohda et al., Acta Crystallographica B, 2000; COD 2101996). The relaxed volume is 2.1% larger. In the measured cell, the relaxed fractional coordinates put every atom within 0.01 Å of its measured place."], "notes_on_the_results": {"notes": ["Relaxed NaNO₂: space group Imm2, 4 atoms in the primitive cell, 13.28 Å³ per atom, 2.16 g/cm³", "Neighbours: Na has 6 O (4 at 2.46 and 2 at 2.53 Å) and 1 N at 2.57 Å [1 more N at 2.98 Å]. N has 2 O at 1.27 Å (114° apart) and 1 Na at 2.57 Å. O has 1 N at 1.27 Å and 3 Na (2 at 2.46 and 1 at 2.53 Å). The shortest Na–Na distance is 3.52 Å.", "Formation energy: −0.975 eV per atom, from bcc Na (space group Im-3m), N₂ molecules and O₂ molecules.", "Magnetism: no moments survive from a start with parallel spins.", "Band gap (rev-vdW-DF2): 2.43 eV, indirect, from the zone-boundary point k = (0.5, 0.5, 0.5) to a point near k = (0.44, 0, 0). The least direct gap is 2.60 eV, at a point near k = (0.47, 0, 0.03). Here k is in the reciprocal axes of the conventional cell."]}, "run_times": {"this_calculation": ["The learned potential PET-MAD, first guess at the structure, which DFT may not use (4 atoms): 13 s on 4 vCPUs (Intel Xeon).", "VASP, rev-vdW-DF2 single point, 2 runs (4 atoms): 13 s (96 k-points, spin-polarised, light settings) and 19 s (384 k-points) on 16 vCPUs.", "The learned potential PET-OMat, finite-difference Hessian to precondition DFT's relaxation (4 atoms): 7 s on 4 vCPUs (AMD EPYC).", "VASP, rev-vdW-DF2 relaxation (4 atoms, 96 k-points, 4 steps): 35 s on 16 vCPUs (Intel Xeon).", "VASP, rev-vdW-DF2 single point with band energies (4 atoms, 180 k-points, bands at 232 k-points): 32 s on 16 vCPUs (Intel Xeon).", "Together these used 28 vCPU-minutes."]}}